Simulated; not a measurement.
{"reaction": "[Zr(OH)₂(H₂O)₆]²⁺ + NO₃⁻ + H⁺ ⇌ [Zr(NO₃)(OH)(H₂O)₅]²⁺ + 2 H₂O", "what": "Exchange of hydroxide, oxide or water for NO₃⁻, and a proton, to give Zr(IV) with 1 × nitrate, at a net charge of +2", "ligand": {"name": "nitrate", "as_a_neutral_molecule": "HNO₃", "SMILES_without_its_movable_protons,_and_with_its_donors_numbered": "[O-:1][N+]([O-:2])=[O:3]"}, "about": "An equilibrium in water at 25 °C and infinite dilution, of the sort that decides what wet etches, cleans and polishes dissolve and keep in solution. A complex here has one central atom, and is given in its lowest form found, with whatever number of bound waters that has. Ions and ligands are crossed to fill series, so many of these species would really precipitate, polymerise or react further, or form too slowly to be seen, and none of that is considered.", "series": ["Exchange of hydroxide, oxide or water for NO₃⁻, and a proton, to give M(IV) with 1 × nitrate, at a net charge of +2", "Exchange of hydroxide, oxide or water for L, with a charge of −1, and a proton, to give Zr(IV) with 1 × L, at a net charge of +2", "Exchange of hydroxide, oxide or water for NO₃⁻, and a proton, to give Zr(IV) with n × nitrate, at a net charge of +2", "Exchange of hydroxide, oxide or water for NO₃⁻, and a proton, to give Zr(IV) with 1 × nitrate, at a net charge of q"], "method": {"solvent": "There are two models of the water, both inside a continuum. The fuller one gives each solute 12 explicit outer waters, beyond any that are bound to its centre. The other has no outer waters. The continuum has no hydrogen bonds, and hydrates small or highly charged ions too weakly, so without outer waters a reaction that neutralises charge is often too favourable by many powers of ten.", "structures": "The learned potential OrbMol-v2, with a cheap continuum and corrections from DFT, searched the number of bound waters, the donors, the protons' places, the shape and the conformation. The lowest forms were then relaxed in B3LYP-D4 by PySCF, in C-PCM water with SMD's radii, with def2-SVP on H to F, def2-TZVP on heavier atoms (less the main groups' f functions), and diffuse functions on N, chalcogens and halogens. They were ranked by their free energy in ωB97M-V, the main method, less 8 kJ/mol for each bound water, which is our estimate of its gain from outer waters. The lowest was given outer waters, as were any close second and any likely form with one or two more bound waters, which may last only among outer ones. The lowest of those was then taken, by that method and the potential's vibrations, or by DFT's own where those were in doubt. It's used in every method. The model with no outer waters uses the form from which that cluster was begun, which needn't be its own lowest. Except under its clusters, a species is described below as it is with no outer waters.", "outer_waters": "The learned potential searched about 250 arrangements of the outer waters on that form, and B3LYP-D4 relaxed the whole of the likeliest cluster in which the solute keeps its protons and ligands. Its vibrations are from one-sided differences of DFT's forces, less the potential's estimate of their anharmonic error. A solute X has the chemical potential of X(H₂O)₁₂, less that of (H₂O)₁₂ at a twelfth of the liquid's concentration. One minimum so stands for the liquid's many arrangements. Bound waters may come off as it relaxes, which leaves more than 12 outer ones, and those further ones are subtracted at water's own chemical potential. The solute's conformation isn't searched again among the waters, so it may keep an inner hydrogen bond that they would really open. A free ligand, or an ion with only water's ligands, usually has the mean of two or three independent searches. Any CCSD(T) value with outer waters is ωB97M-V's, plus what CCSD(T) changes in the reaction without them, in which each proton is for this counted as H₃O⁺ less H₂O. There is none if a species has another form among the waters.", "free_energies": "All methods share the terms for nuclear motion: a rigid rotor with B3LYP-D4's unscaled harmonic vibrations, from differences of its forces, with Grimme's free-rotor entropy for modes under about 100 cm⁻¹. Small imaginary wavenumbers, which waters' nearly free turns often give, count as real. The terms include the spin's multiplicity and the symmetry number, which for a complex and its clusters is that of its donors on the nearest ideal polyhedron, halved if it's chiral and its ligand isn't. A linear complex has the whole molecule's, if that is larger. Other forms, conformers and orbital degeneracy aren't counted. Solutes are at 1 mol/L, and water is the pure liquid.", "stand_ins": "So it searched again, with a closed-shell element standing in for the centre, for the outer waters of [Zr(OH)₂(H₂O)₆]²⁺, and for the outer waters of [Zr(NO₃)(OH)(H₂O)₅]²⁺. DFT relaxed both results with the real element, and the second was taken if it was clearly lower or a new form.", "energies": "Final energies are single points by PySCF, in the def2-TZVPD basis with density fitting, in SMD's continuum of water at 25 °C, with SMD18's radii for Br and I and at least 2 Å for each metal. Elements past Kr have def2's scalar-relativistic core potentials, and there is no other relativity, no spin–orbit coupling and no counterpoise correction. The second continuum is C-PCM, with 1.2 times the van der Waals radii (1.32 Å for H, and at least 2.4 Å for metals) and no surface tensions. The values in a vacuum are on the same structures. There most ions with two or more negative charges don't bind their last electrons, which only the basis holds in. CCSD(T) is a composite estimate of its basis limit in a vacuum, with ωB97M-V's solvation energy added: Hartree–Fock in quadruple zeta, MP2's correlation extrapolated from triple and quadruple zeta (both by PySCF), and Psi4's DLPNO-CCSD(T) less its local MP2 in triple zeta, with its normal cut-offs, but for a tight one on pairs and looser ones on triples. The bases are jun-cc-pV(n+d)Z for H, B to F and Al to Cl, cc-pwCVnZ for the d block, and aug-cc-pwCVnZ less its highest diffuse shell for the heavier p block, with core potentials from Cu on. The d block's outer cores and the heavier p block's d shells are correlated, and other cores are frozen. On 14 small reactions of ours, the local approximation was 0.014 eV (0.6% of their mean size) from canonical CCSD(T) on average, and at most 0.04 eV (3%), and bound every complex a little too weakly. ", "water": "With outer waters, a water molecule's chemical potential is the step from (H₂O)₁₂ to (H₂O)₁₃, by the means of about 16 searches of each. Without them, it's that of one molecule in the continuum, at 55.34 mol/L.", "protons": "With outer waters, the proton's chemical potential is calculated, as the step from (H₂O)₁₂ to H⁺(H₂O)₁₂. Without them it isn't calculated: its hydration free energy is −1112.5 kJ/mol, which Tissandier and colleagues derived from measurements (as given by Kelly, Cramer and Truhlar, J. Phys. Chem. B 111, 408).", "properties": "Charges, spins and Wiberg's bond orders are of ωB97M-V's orbitals in SMD, in intrinsic atomic orbitals that are built on the free atoms' Hartree–Fock orbitals. The frontier levels are that calculation's too, where the lowest empty one is often a diffuse state, and the dipole is about the centre of mass.", "tests": "Of 464 species that were searched again with twice the starts, 13 came out over 14 kJ/mol lower with outer waters, which is 2.5 powers of ten in a constant, and 13 as much higher. The largest fall was 25 kJ/mol. Of 925 searches of outer waters on ions that had several, 1 ended over 25 kJ/mol above their middle one, or the lower of two. Such a stray is left out, but wouldn't be noticed in a complex with a ligand, which nearly always has only one. In 189 reactions with no outer waters, ωB97M-V/def2-QZVPPD was 2.9 kJ/mol from the main method on average (4.2% of their free energies' mean size). In 189 reactions with no outer waters, ωB97M-V by Psi4 was 0.9 kJ/mol from the main method on average (1.3% of their free energies' mean size).", "runs": "The runs below include those on rival forms, whose warnings needn't apply to the forms that are used."}, "results": [{"model": "with 12 outer waters", "equation": "[Zr(OH)₂(H₂O)₆]²⁺ + NO₃⁻ + H⁺ ⇌ [Zr(NO₃)(OH)(H₂O)₅]²⁺ + 2 H₂O", "known_error": "We found too few measured constants of this sort to check it. As a rough guide, this is the check of our binding constants. Against 553 binding constants that were measured, or follow from measured constants, ωB97M-V's values with 12 outer waters were 2.5 powers of ten off on average (50% of their mean size), with a mean error of +1.8.", "scatter": "Independent searches of one solute's outer waters scatter by about 6 kJ/mol, which here is a standard deviation of about 1.4 in the value.", "log₁₀ K of exchange": {"ωB97M-V": 1.7, "PBE0-D3(BJ)": 3.9, "r²SCAN-D4": 2.0, "CCSD(T)": 3.9}, "agreement": "The 4 methods agree in sign, and span 2.2, or 129% of ωB97M-V's value. They share the structures and the model of the water, whose errors aren't in that spread."}, {"model": "with no outer waters", "equation": "[Zr(OH)₂(H₂O)₆]²⁺ + NO₃⁻ + H⁺ ⇌ [Zr(NO₃)(OH)(H₂O)₅]²⁺ + 2 H₂O", "known_error": "We found too few measured constants of this sort to check it. As a rough guide, this is the check of our binding constants. Against 553 binding constants that were measured, or follow from measured constants, ωB97M-V's values with no outer waters were 9.3 powers of ten off on average (185% of their mean size), with a mean error of +9.3.", "log₁₀ K of exchange": {"ωB97M-V": 1.6, "PBE0-D3(BJ)": 4.2, "r²SCAN-D4": 3.5, "LC-ωPBE-D3(BJ)": 4.6, "CCSD(T)": 5.5}, "agreement": "The 5 methods agree in sign, and span 3.9, or 244% of ωB97M-V's value. They share the structures and the model of the water, whose errors aren't in that spread.", "in_another_continuum": {"ωB97M-V in C-PCM": -0.8}}], "free_energy's_parts_kJ_per_mol": {"ωB97M-V energy in a vacuum": -1307.3, "ωB97M-V SMD solvation": 154.3, "the protons' cited hydration": 1112.5, "B3LYP-D4 nuclear motion, with spin and symmetry": 31.3, "total with no outer waters": -9.1, "ωB97M-V change to the model with outer waters": -0.6, "total with 12 outer waters": -9.7}, "species": [{"species": "[Zr(OH)₂(H₂O)₆]²⁺", "spin": "singlet", "coordination_number": 8, "shape": "dodecahedral", "bonds_to_the_centre": [{"donor": "OH", "B3LYP-D4_lengths_Å": [1.996, 2.001], "ωB97M-V_bond_orders": [0.89, 0.87]}, {"donor": "H₂O", "B3LYP-D4_lengths_Å": [2.3, 2.323, 2.332, 2.338, 2.381, 2.392], "ωB97M-V_bond_orders": [0.33, 0.32, 0.32, 0.32, 0.28, 0.27]}], "ωB97M-V_charges_e": {"Zr": 1.77, "H₂O, on average": 0.18, "OH, on average": -0.44}, "most_positive_proton": {"on": "O", "ωB97M-V_charge_e": 0.444, "B3LYP-D4_bond_length_Å": 0.972}, "ωB97M-V_levels_eV": {"highest filled": -11.054, "lowest empty": 0.344}, "ωB97M-V_dipole_D": 14.17, "ωB97M-V_SMD_solvation_energy_kJ_per_mol": -979.8, "CCSD_T1_diagnostic": 0.0147, "B3LYP-D4_zero_point_energy_kJ_per_mol": 458.8, "symmetry_number": 1.0, "searched": {"relaxations by the learned potential": 264, "constitutions ranked by DFT": 17, "forms that DFT began to relax": 6}, "other_forms": [{"form": "[Zr(OH)₂(H₂O)₅]²⁺", "spin": "singlet", "shape": "pentagonal bipyramidal", "donors": {"H₂O": 5, "OH": 2}, "free_energy_above_it_with_no_outer_waters_kJ_per_mol": {"ωB97M-V": -6.2, "PBE0-D3(BJ)": -12.3, "r²SCAN-D4": -5.9, "LC-ωPBE-D3(BJ)": -12.0}}, {"form": "[Zr(OH)₂(H₂O)₄]²⁺", "spin": "singlet", "shape": "octahedral", "donors": {"H₂O": 4, "OH": 2}, "free_energy_above_it_with_no_outer_waters_kJ_per_mol": {"ωB97M-V": -8.0, "PBE0-D3(BJ)": -19.2, "r²SCAN-D4": -4.3, "LC-ωPBE-D3(BJ)": -20.5}}], "forms_compared_with_outer_waters": {"about": "Each is from its own search, and as DFT left it. Their free energies are by ωB97M-V and the learned potential's vibrations, and are unsure by about 10 kJ/mol. ", "forms": [{"form": "[Zr(OH)₂(H₂O)₆]²⁺", "spin": "singlet", "shape": "dodecahedral", "donors": {"H₂O": 6, "OH": 2}, "free_energy_kJ_per_mol": 0}, {"form": "[Zr(OH)₂(H₂O)₅]²⁺", "spin": "singlet", "shape": "capped trigonal prismatic", "donors": {"H₂O": 5, "OH": 2}, "free_energy_kJ_per_mol": 5}]}, "its_clusters_with_outer_waters": [{"hydrogen_bonds_given_to_the_outer_waters": 10, "hydrogen_bonds_taken_from_them": 3, "ωB97M-V_charge_on_them_e": 0.53, "B3LYP-D4_bonds_to_the_centre_Å": {"OH": [2.053, 2.084], "H₂O": [2.242, 2.257, 2.299, 2.326, 2.329, 2.366]}, "ωB97M-V_chemical_potential_less_that_with_no_outer_waters_kJ_per_mol": -45.2}, {"hydrogen_bonds_given_to_the_outer_waters": 12, "hydrogen_bonds_taken_from_them": 3, "ωB97M-V_charge_on_them_e": 0.61, "B3LYP-D4_bonds_to_the_centre_Å": {"OH": [2.061, 2.082], "H₂O": [2.25, 2.255, 2.301, 2.322, 2.337, 2.343]}, "ωB97M-V_chemical_potential_less_that_with_no_outer_waters_kJ_per_mol": -49.7}]}, {"species": "NO₃⁻", "spin": "singlet", "ωB97M-V_most_negative_donor's_charge_e": -0.6, "ωB97M-V_levels_eV": {"highest filled": -9.76, "lowest empty": 1.329}, "ωB97M-V_dipole_D": 0.0, "ωB97M-V_SMD_solvation_energy_kJ_per_mol": -255.6, "CCSD_T1_diagnostic": 0.0188, "B3LYP-D4_zero_point_energy_kJ_per_mol": 36.6, "symmetry_number": 6, "searched": {"relaxations by the learned potential": 132, "constitutions ranked by DFT": 1, "forms that DFT began to relax": 1}, "its_clusters_with_outer_waters": [{"hydrogen_bonds_given_to_the_outer_waters": 0, "hydrogen_bonds_taken_from_them": 5, "ωB97M-V_charge_on_them_e": -0.22, "ωB97M-V_chemical_potential_less_that_with_no_outer_waters_kJ_per_mol": 8.0}, {"hydrogen_bonds_given_to_the_outer_waters": 0, "hydrogen_bonds_taken_from_them": 5, "ωB97M-V_charge_on_them_e": -0.22, "ωB97M-V_chemical_potential_less_that_with_no_outer_waters_kJ_per_mol": 6.3}, {"hydrogen_bonds_given_to_the_outer_waters": 0, "hydrogen_bonds_taken_from_them": 6, "ωB97M-V_charge_on_them_e": -0.24, "ωB97M-V_chemical_potential_less_that_with_no_outer_waters_kJ_per_mol": 8.5}]}, {"species": "[Zr(NO₃)(OH)(H₂O)₅]²⁺", "spin": "singlet", "coordination_number": 8, "shape": "dodecahedral", "bonds_to_the_centre": [{"donor": "O of NO₃", "B3LYP-D4_lengths_Å": [2.278, 2.374], "ωB97M-V_bond_orders": [0.37, 0.3]}, {"donor": "OH", "B3LYP-D4_lengths_Å": [1.962], "ωB97M-V_bond_orders": [0.98]}, {"donor": "H₂O", "B3LYP-D4_lengths_Å": [2.223, 2.243, 2.254, 2.257, 2.338], "ωB97M-V_bond_orders": [0.4, 0.39, 0.37, 0.38, 0.31]}], "ωB97M-V_charges_e": {"Zr": 1.81, "NO₃": -0.56, "H₂O, on average": 0.23, "OH": -0.37}, "most_positive_proton": {"on": "O", "ωB97M-V_charge_e": 0.454, "B3LYP-D4_bond_length_Å": 0.973}, "ωB97M-V_levels_eV": {"highest filled": -11.566, "lowest empty": 0.071}, "ωB97M-V_dipole_D": 20.83, "ωB97M-V_SMD_solvation_energy_kJ_per_mol": -1019.5, "CCSD_T1_diagnostic": 0.017, "B3LYP-D4_zero_point_energy_kJ_per_mol": 403.5, "symmetry_number": 0.5, "searched": {"relaxations by the learned potential": 352, "constitutions ranked by DFT": 32, "forms that DFT began to relax": 9}, "other_forms": [{"form": "[Zr(NO₃)(OH)(H₂O)₆]²⁺", "spin": "singlet", "shape": "dodecahedral", "donors": {"O of NO₃": 1, "OH": 1, "H₂O": 6}, "free_energy_above_it_with_no_outer_waters_kJ_per_mol": {"ωB97M-V": 15.2, "PBE0-D3(BJ)": 16.1, "r²SCAN-D4": 15.5, "LC-ωPBE-D3(BJ)": 17.6}}, {"form": "[Zr(NO₃)(OH)(H₂O)₄]²⁺", "spin": "singlet", "shape": "pentagonal bipyramidal", "donors": {"O of NO₃": 2, "OH": 1, "H₂O": 4}, "free_energy_above_it_with_no_outer_waters_kJ_per_mol": {"ωB97M-V": 1.4, "PBE0-D3(BJ)": -3.5, "r²SCAN-D4": 4.8, "LC-ωPBE-D3(BJ)": -4.8}}], "B3LYP-D4_harmonic_wavenumbers_cm⁻¹": "67 71 94 114 116 131 151 166 169 177 184 198 206 214 223 231 238 251 257 263 287 301 305 315 327 356 367 378 386 404 453 543 598 619 626 646 678 707 721 788 822 1086 1295 1550 1559 1574 1594 1594 1595 3720 3724 3727 3731 3737 3795 3800 3800 3808 3812 3814", "B3LYP-D4_atoms_Å": "Zr 0.000 0.000 0.000; O -0.805 -1.815 -1.117; N -2.050 -1.505 -1.090; O -2.286 -0.422 -0.481; O -2.901 -2.189 -1.602; O -1.058 1.675 1.051; O 1.751 -0.339 -1.383; O 1.211 -1.853 0.755; O 1.634 1.001 1.126; O -0.266 1.218 -1.515; O -0.898 -0.806 1.904; H -1.032 1.765 2.019; H -0.965 2.569 0.680; H 2.607 -0.689 -1.083; H 1.930 0.353 -2.041; H 1.381 -2.585 0.138; H 2.046 -1.694 1.226; H 2.539 0.645 1.121; H 1.475 1.382 2.007; H -1.070 1.742 -1.657; H -0.659 -1.713 2.159; H -1.827 -0.662 2.153", "forms_compared_with_outer_waters": {"about": "Each is from its own search, and as DFT left it. Their free energies are by ωB97M-V and the learned potential's vibrations, and are unsure by about 10 kJ/mol. ", "forms": [{"form": "[Zr(NO₃)(OH)(H₂O)₅]²⁺", "spin": "singlet", "shape": "dodecahedral", "donors": {"O of NO₃": 2, "H₂O": 5, "OH": 1}, "free_energy_kJ_per_mol": 0}, {"form": "[Zr(NO₃)(OH)(H₂O)₆]²⁺", "spin": "singlet", "shape": "square antiprismatic", "donors": {"O of NO₃": 1, "OH": 1, "H₂O": 6}, "free_energy_kJ_per_mol": 15}]}, "its_clusters_with_outer_waters": [{"hydrogen_bonds_given_to_the_outer_waters": 10, "hydrogen_bonds_taken_from_them": 2, "ωB97M-V_charge_on_them_e": 0.72, "B3LYP-D4_bonds_to_the_centre_Å": {"O of NO₃": [2.323, 2.404], "OH": [2.048], "H₂O": [2.181, 2.196, 2.222, 2.244, 2.279]}, "ωB97M-V_chemical_potential_less_that_with_no_outer_waters_kJ_per_mol": -51.4}], "the_first_cluster's_B3LYP-D4_atoms_Å": "Zr 0.000 0.000 0.000; O -0.901 -1.759 -1.221; N -2.130 -1.433 -1.117; O -2.334 -0.406 -0.408; O -3.018 -2.059 -1.654; O -1.003 1.807 0.872; O 1.743 -0.256 -1.354; O 1.110 -1.866 0.693; O 1.585 0.991 1.124; O -0.404 1.107 -1.675; O -0.903 -0.677 1.884; H -0.787 1.942 1.823; H -0.801 2.690 0.445; H 2.519 -0.838 -1.142; H 1.594 -0.223 -2.336; H 2.029 -2.029 0.357; H 1.139 -2.008 1.676; H 2.494 0.602 1.286; H 1.309 1.476 1.952; H -1.254 1.568 -1.721; H -0.325 -1.059 2.599; H -1.723 -0.273 2.292; O 3.971 -0.011 1.727; H 4.686 0.644 1.738; H 3.826 -0.271 2.670; O 0.722 4.899 2.434; H 1.629 5.231 2.357; H 0.420 4.750 1.506; O -0.277 4.206 -0.046; H 0.369 3.972 -0.766; H -0.937 4.786 -0.456; O 0.183 -4.141 4.729; H 0.890 -4.796 4.839; H -0.128 -3.966 5.631; O 3.583 -1.817 -0.287; H 4.229 -2.513 -0.559; H 3.979 -1.272 0.429; O 1.336 3.210 -1.970; H 2.215 2.969 -1.642; H 0.804 2.378 -1.916; O -3.095 0.370 2.927; H -3.183 1.288 2.622; H -3.061 0.436 3.895; O 0.910 -1.895 3.358; H 0.688 -2.701 3.885; H 1.701 -1.477 3.770; O 0.468 2.310 3.126; H 0.619 3.286 3.018; H 0.530 2.107 4.071; O 5.277 -3.790 -1.113; H 6.157 -3.478 -1.377; H 5.451 -4.461 -0.433; O 3.243 -0.714 4.278; H 3.826 -1.317 4.767; H 3.130 0.054 4.861; O 0.821 0.049 -3.848; H 1.265 0.731 -4.374; H 0.190 0.538 -3.267"}], "run_times": ["a search by a learned potential (OrbMol-v2, with a cheap continuum), with single points by B3LYP-D4 in C-PCM water in PySCF, 3 runs (3 to 26 atoms): 18 to 331 s each on 8 vCPUs (AMD EPYC).", "relaxation of the likeliest forms by B3LYP-D4 in C-PCM water, in PySCF, 2 runs (20 to 26 atoms): 245 to 623 s each on 8 vCPUs (AMD EPYC, Intel Xeon).", "a search by a learned potential (OrbMol-v2, with a cheap continuum), with single points and forces by B3LYP-D4 in C-PCM water in PySCF, 3 runs (26 to 28 atoms): 395 to 825 s each on 8 vCPUs (AMD EPYC).", "relaxation of the likeliest forms by B3LYP-D4 in C-PCM water, in PySCF, 2 runs (3 to 4 atoms): 17 to 21 s each on 4 vCPUs (AMD EPYC).", "vibrations by B3LYP-D4 in C-PCM water, in PySCF, 2 runs (3 to 4 atoms): 5 to 14 s each on 4 vCPUs (AMD EPYC, Intel Xeon).", "def2-TZVPD single points in PySCF, in four functionals in SMD water, and in ωB97M-V also in C-PCM and a vacuum, 11 runs (3 to 25 atoms): 11 to 1,268 s each on 4 vCPUs (AMD EPYC, Intel Xeon).", "vibrations by B3LYP-D4 in C-PCM water, in PySCF, 7 runs (17 to 25 atoms): 236 to 926 s each on 16 vCPUs (AMD EPYC, Intel Xeon).", "a search of outer waters by a learned potential (OrbMol-v2, with a cheap continuum), 9 runs (40 to 61 atoms): 570 to 1,175 s each on 32 vCPUs (AMD EPYC, Intel Xeon).", "relaxation with outer waters by B3LYP-D4 in C-PCM water, in PySCF, 13 runs (40 to 59 atoms): 320 to 1,920 s each on 16 vCPUs (AMD EPYC, Intel Xeon).", "a search of outer waters by a learned potential (OrbMol-v2, with a cheap continuum), with a closed-shell stand-in for the centre, 6 runs (56 to 61 atoms): 1,024 to 2,625 s each on 32 vCPUs (AMD EPYC, Intel Xeon).", "def2-TZVPD single points in PySCF, in three functionals in SMD water, 4 runs (58 to 61 atoms): 894 to 1,085 s each on 32 vCPUs (AMD EPYC).", "def2-TZVPD single points in PySCF, in three functionals in SMD water, 2 runs (56 atoms): 1,069 to 1,164 s each on 16 vCPUs (AMD EPYC).", "vibrations with outer waters by B3LYP-D4 in C-PCM water, in PySCF, 12 runs (40 to 59 atoms): 1,091 to 3,404 s each on 32 vCPUs (AMD EPYC, Intel Xeon).", "def2-TZVPD single points in PySCF, in three functionals in SMD water, 3 runs (40 atoms): 1,095 to 1,129 s each on 8 vCPUs (Intel Xeon).", "relaxation of the likeliest forms by B3LYP-D4 in C-PCM water, in PySCF (28 atoms): 1,273 s on 16 vCPUs (AMD EPYC).", "relaxation with outer waters by B3LYP-D4 in C-PCM water, in PySCF, 2 runs (61 atoms): 983 to 1,083 s each on 32 vCPUs (AMD EPYC, Intel Xeon)."]}